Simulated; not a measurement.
{"material": "amorphous SiO₂/largely crystalline HfO₂ with an oxide layer of U", "family": "dipole layers between amorphous silica and largely crystalline hafnia", "design": {"dopant": "U", "codopant": null, "share": 50}, "added_cations_1e14_per_cm2": {"U": 7.26}, "method": "Learned potentials made this structure. NEP89 quenched the two films, and PET-MAD relaxed them, and then, with every mass set to 25 u, melted the middle of the stack at 5000 K, held it at 3200 K for 4.5 ps, cooled it to 1400 K in 9 ps and then to 100 K, and relaxed it. r²SCAN at 500 eV (PAW, Γ point, dipole correction) then relaxed it for up to 12 steps, towards 0.12 eV/Å. Atoms tagged 0 stayed where the potentials put them, and those tagged 2 moved as one body. The undoped stacks' and crystalline oxides' values were calculated beforehand in the DFT code, with the same PAW files. A threshold shift is the vacuum step of a blank, which is the same stack with a layer of HfO₂, less this stack's.", "check_against_measurements": "This method missed its check: for six elements, differences between mean shifts were 0.32 V off, where 0.25 was allowed and predicting no change gives 0.44. That supports a large change's direction, and not its size. The other quantities are unchecked. No measured shift was compared for U.", "limits": "There is no silicon channel, gate metal or fixed charge, and the layer was put at the interface by hand. The potentials have no explicit long-range electrostatics. PET-MAD's energies favour large dipoles more than r²SCAN's do, so it probably exaggerates differences between layers. The slab's free faces can set its gap. The melt's height is fixed by an assumed volume for each oxide, which the added thickness mostly repeats.", "note": "This is one small glass. Its step scatters from glass to glass by 0.6 to 1.2 V, depending on the layer, so only the mean of many is a prediction. A state's shares are as the DFT code divides it among the atoms, and another division would give other shares.", "zero_of_the_shifts": "The blank only adds HfO₂ to HfO₂, which should shift nothing, yet its vacuum step lies 0.26 ± 0.05 V from that of the stack with no layer, for an unknown cause. So the zero of these shifts is unsure by about that much, and those from the blank were mostly more negative than the measured ones.", "threshold_shift_of_all_cells_V": {"mean": -0.264, "standard_error": 0.067, "cells": 119, "mean_from_the_stack_with_no_layer": -0.005}, "left_out_of_the_mean_because": "the gap was under 0.2 eV", "r2SCAN": {"vacuum_step_hafnia_less_silica_eV": -0.146, "slab_gap_eV": 0.18, "highest_filled_state_shares": {"Si": 0.0, "O": 0.95, "Hf": 0.05, "U": 0.0}, "lowest_empty_state_shares": {"Si": 0.0, "O": 0.1, "Hf": 0.0, "U": 0.9}, "threshold_shift_V": -1.454, "largest_force_left_eV_per_angstrom": 0.208, "dopants": {"U": {"effective_coordination_number": 4.29, "oxygen_bond_angstrom": 1.997, "share_of_its_oxygens_on_Si": 0.27, "share_of_its_oxygens_on_Hf": 0.42}}, "Si_O_Si_bridges": 40, "oxygens_on_one_Si": 16, "O_O_bonds": 0}, "structure_from_the_learned_potentials": {"cell_angstrom": [10.5, 10.5, 31.0], "elements": "Si Si Si Si O Si O O O O O O O O Si O Si O O O O Si Si O Si O Si Si O Si O Si O O Si O O Si Si O Si O O O Si O Si O O O O O O O O Si O O O Si O O O O O O Si O O O Si O O O O Hf Hf Hf O O Hf O Hf O Hf O O Hf O O Hf Hf O O Hf Hf O O Hf Hf O O O O Hf O O Hf O Hf O O Hf O O O O O O O Hf O O O O Hf Hf O O O O O Hf Hf O O O O O O O O Hf Hf U O O O O O O O O O O U O O O U O O U O O O O O U U O O O O U U", "tags": "10110101010010101001100110010000001010010001110011011111001011010101111012222222211112211112212111111122111221212121221211121121221112221212222211111111111111111111111111111111", "positions_angstrom": [[4.433, 7.219, 17.108], [0.029, 0.477, 6.436], [4.658, 1.197, 11.161], [2.077, 2.15, 10.194], [0.359, 4.674, 5.797], [9.387, 1.774, 10.656], [9.82, 3.483, 7.819], [7.027, 9.541, 14.103], [0.684, 6.24, 8.006], [8.158, 2.507, 18.333], [0.181, 1.954, 5.784], [3.672, 9.9, 8.088], [0.117, 7.366, 10.267], [10.15, 7.222, 5.808], [4.426, 3.806, 9.73], [7.643, 7.976, 5.886], [10.39, 6.03, 9.391], [6.54, 6.491, 7.684], [8.519, 3.264, 5.516], [4.856, 10.325, 10.329], [0.798, 9.074, 12.093], [5.299, 6.483, 8.695], [2.772, 0.63, 7.486], [5.346, 3.201, 17.436], [0.043, 8.997, 13.547], [7.267, 3.893, 7.738], [9.726, 9.904, 8.957], [0.948, 5.005, 11.91], [4.418, 3.445, 8.187], [9.18, 8.419, 6.312], [9.658, 9.838, 5.636], [4.358, 3.107, 6.617], [4.987, 6.878, 5.605], [2.139, 1.494, 8.714], [1.973, 6.602, 18.663], [1.559, 10.446, 6.644], [5.011, 8.373, 21.047], [0.732, 6.16, 6.376], [6.57, 6.749, 6.095], [5.151, 7.963, 9.339], [3.713, 6.039, 6.268], [9.44, 8.628, 7.931], [3.912, 6.239, 7.872], [5.2, 2.597, 10.499], [4.065, 9.168, 9.511], [1.807, 3.773, 12.718], [8.556, 4.02, 8.693], [9.779, 0.637, 7.88], [5.565, 2.722, 14.732], [9.016, 1.95, 12.218], [2.232, 6.563, 5.875], [0.505, 2.076, 10.58], [5.199, 5.263, 9.827], [7.832, 4.657, 15.348], [8.529, 2.974, 9.928], [7.77, 8.057, 14.315], [7.074, 5.351, 5.445], [8.817, 5.601, 9.016], [9.144, 8.149, 13.43], [9.993, 3.36, 6.207], [0.537, 4.864, 10.335], [3.016, 1.34, 11.28], [3.708, 4.437, 5.92], [0.7, 9.692, 9.537], [3.584, 1.677, 6.528], [6.173, 0.563, 16.414], [7.146, 3.866, 6.113], [2.842, 3.629, 10.159], [2.764, 8.513, 10.272], [8.95, 0.243, 10.159], [1.17, 8.58, 10.607], [5.812, 2.971, 5.883], [6.99, 7.137, 19.507], [0.653, 6.644, 25.502], [7.657, 6.643, 25.495], [4.156, 0.025, 24.025], [5.905, 2.689, 25.125], [7.656, 0.027, 24.026], [5.906, 4.16, 23.732], [9.408, 6.688, 23.54], [9.405, 2.689, 25.132], [0.12, 2.928, 17.204], [2.115, 1.432, 21.007], [7.69, 0.049, 21.915], [6.385, 1.683, 18.205], [5.907, 6.687, 23.539], [9.406, 4.16, 23.741], [6.167, 1.392, 21.392], [1.144, 8.264, 14.489], [5.432, 2.471, 19.861], [0.132, 9.358, 18.719], [7.656, 5.274, 24.022], [7.652, 3.837, 25.552], [0.674, 0.476, 21.994], [0.656, 5.276, 24.028], [7.821, 6.984, 17.637], [4.085, 0.574, 21.467], [7.649, 7.876, 21.828], [9.383, 1.383, 21.372], [2.422, 5.475, 21.243], [3.197, 6.265, 17.593], [4.301, 5.177, 14.087], [2.402, 1.44, 23.542], [2.405, 9.413, 23.741], [10.385, 1.208, 15.669], [4.267, 5.608, 21.98], [9.291, 4.846, 20.123], [0.654, 0.027, 24.028], [5.908, 1.437, 23.542], [5.984, 6.641, 21.33], [2.402, 6.691, 23.544], [0.576, 5.552, 21.948], [4.156, 5.275, 24.023], [9.02, 5.443, 17.637], [4.157, 6.642, 25.498], [2.105, 10.208, 19.857], [9.405, 9.411, 23.736], [4.156, 3.834, 25.55], [4.29, 0.07, 14.679], [5.906, 9.409, 23.735], [9.232, 6.489, 21.478], [4.338, 0.5, 18.21], [7.542, 5.395, 21.937], [0.655, 1.394, 25.503], [2.126, 9.711, 17.273], [7.885, 9.056, 20.241], [2.406, 2.689, 25.128], [9.354, 0.028, 19.917], [7.654, 9.085, 25.553], [0.652, 9.087, 25.553], [4.59, 8.483, 18.1], [8.662, 8.669, 18.296], [4.119, 9.601, 19.851], [2.404, 7.939, 25.129], [4.156, 9.084, 25.552], [0.656, 3.837, 25.555], [9.998, 4.974, 12.662], [7.656, 1.394, 25.502], [6.335, 0.026, 19.725], [4.155, 1.392, 25.497], [2.406, 4.161, 23.739], [9.405, 1.44, 23.546], [5.906, 7.937, 25.125], [9.405, 7.938, 25.125], [2.8, 7.108, 13.918], [0.091, 3.157, 14.632], [3.006, 3.74, 16.323], [5.562, 1.058, 12.494], [7.763, 2.526, 21.283], [10.262, 10.447, 14.168], [2.84, 3.48, 20.945], [1.559, 5.075, 19.152], [1.948, 1.501, 15.3], [5.807, 6.368, 16.8], [10.236, 0.103, 17.214], [9.87, 3.81, 18.682], [9.829, 8.048, 20.427], [1.863, 5.646, 14.788], [8.368, 1.835, 14.899], [8.892, 3.505, 13.643], [8.087, 7.817, 15.85], [2.711, 2.316, 18.683], [6.334, 0.926, 14.414], [3.806, 8.221, 12.952], [0.297, 2.41, 20.293], [0.846, 7.555, 18.093], [1.856, 6.303, 12.135], [2.61, 7.148, 20.068], [2.322, 3.485, 14.674], [6.084, 5.0, 14.773], [7.133, 4.02, 13.02], [4.828, 5.183, 19.504], [3.94, 7.931, 15.719], [6.748, 6.829, 13.903], [3.875, 3.724, 18.88], [3.662, 10.293, 16.465]]}, "structure_after_r2SCAN": {"cell_angstrom": [10.5, 10.5, 31.0], "elements": "Si Si Si Si O Si O O O O O O O O Si O Si O O O O Si Si O Si O Si Si O Si O Si O O Si O O Si Si O Si O O O Si O Si O O O O O O O O Si O O O Si O O O O O O Si O O O Si O O O O Hf Hf Hf O O Hf O Hf O Hf O O Hf O O Hf Hf O O Hf Hf O O Hf Hf O O O O Hf O O Hf O Hf O O Hf O O O O O O O Hf O O O O Hf Hf O O O O O Hf Hf O O O O O O O O Hf Hf U O O O O O O O O O O U O O O U O O U O O O O O U U O O O O U U", "tags": "10110101010010101001100110010000001010010001110011011111001011010101111012222222211112211112212111111122111221212121221211121121221112221212222211111111111111111111111111111111", "positions_angstrom": [[4.169, 7.198, 17.102], [0.029, 0.477, 6.436], [4.614, 1.206, 11.17], [2.058, 2.16, 10.186], [0.359, 4.674, 5.797], [9.373, 1.767, 10.635], [9.82, 3.483, 7.819], [6.782, 9.529, 14.202], [0.684, 6.24, 8.006], [7.715, 2.551, 18.386], [0.181, 1.954, 5.784], [3.672, 9.9, 8.088], [0.111, 7.367, 10.263], [10.15, 7.222, 5.808], [4.412, 3.811, 9.725], [7.643, 7.976, 5.886], [10.389, 6.028, 9.393], [6.54, 6.491, 7.684], [8.519, 3.264, 5.516], [4.83, 10.323, 10.365], [0.639, 9.078, 12.11], [5.299, 6.483, 8.695], [2.772, 0.63, 7.486], [4.769, 2.93, 17.515], [-0.142, 8.996, 13.558], [7.267, 3.893, 7.738], [9.726, 9.904, 8.957], [0.87, 4.948, 11.941], [4.418, 3.445, 8.187], [9.18, 8.419, 6.312], [9.658, 9.838, 5.636], [4.358, 3.107, 6.617], [4.987, 6.878, 5.605], [2.139, 1.494, 8.714], [1.687, 6.618, 18.648], [1.559, 10.446, 6.644], [4.742, 8.317, 21.086], [0.732, 6.16, 6.376], [6.57, 6.749, 6.095], [5.116, 7.961, 9.35], [3.713, 6.039, 6.268], [9.44, 8.628, 7.931], [3.912, 6.239, 7.872], [5.171, 2.594, 10.503], [4.036, 9.17, 9.528], [1.735, 3.715, 12.729], [8.556, 4.02, 8.693], [9.779, 0.637, 7.88], [5.407, 2.861, 14.813], [8.987, 1.943, 12.204], [2.232, 6.563, 5.875], [0.484, 2.078, 10.564], [5.198, 5.26, 9.828], [7.706, 4.656, 15.31], [8.512, 2.967, 9.922], [7.558, 8.056, 14.35], [7.074, 5.351, 5.445], [8.817, 5.601, 9.016], [8.918, 8.215, 13.455], [9.993, 3.36, 6.207], [0.497, 4.852, 10.354], [2.979, 1.347, 11.284], [3.708, 4.437, 5.92], [0.693, 9.703, 9.552], [3.584, 1.677, 6.528], [5.807, 0.509, 16.503], [7.146, 3.866, 6.113], [2.825, 3.638, 10.151], [2.735, 8.546, 10.325], [8.932, 0.236, 10.151], [1.129, 8.595, 10.643], [5.812, 2.971, 5.883], [6.633, 6.956, 19.574], [0.262, 6.533, 25.585], [7.266, 6.533, 25.578], [3.765, -0.086, 24.107], [5.515, 2.579, 25.208], [7.265, -0.084, 24.109], [5.515, 4.049, 23.815], [9.017, 6.578, 23.622], [9.014, 2.578, 25.214], [-0.312, 2.817, 17.202], [1.694, 1.328, 21.039], [7.275, -0.064, 21.994], [6.009, 1.625, 18.38], [5.516, 6.577, 23.622], [9.016, 4.05, 23.824], [5.738, 1.248, 21.489], [0.892, 8.138, 14.479], [4.975, 2.395, 19.976], [-0.256, 9.253, 18.93], [7.266, 5.164, 24.104], [7.261, 3.726, 25.635], [0.264, 0.409, 22.04], [0.265, 5.166, 24.11], [7.486, 6.918, 17.729], [3.602, 0.411, 21.422], [7.29, 7.777, 21.899], [8.943, 1.286, 21.474], [2.076, 5.486, 21.28], [2.843, 6.35, 17.498], [4.146, 5.206, 14.163], [2.012, 1.33, 23.625], [2.014, 9.302, 23.824], [10.201, 1.12, 15.843], [3.895, 5.53, 22.041], [8.939, 4.757, 20.188], [0.263, -0.084, 24.11], [5.517, 1.326, 23.624], [5.636, 6.541, 21.449], [2.011, 6.581, 23.626], [0.234, 5.498, 21.994], [3.765, 5.165, 24.106], [8.707, 5.382, 17.717], [3.767, 6.531, 25.58], [1.559, 10.014, 19.875], [9.014, 9.301, 23.818], [3.766, 3.724, 25.633], [4.131, 0.248, 14.646], [5.516, 9.299, 23.818], [8.865, 6.396, 21.565], [3.928, 0.33, 18.365], [7.179, 5.293, 22.001], [0.264, 1.284, 25.585], [1.978, 9.555, 17.082], [7.432, 8.971, 20.31], [2.015, 2.578, 25.21], [8.909, -0.061, 20.005], [7.263, 8.975, 25.635], [0.262, 8.976, 25.636], [4.388, 8.412, 18.14], [8.221, 8.622, 18.358], [3.569, 9.326, 19.93], [2.014, 7.829, 25.212], [3.766, 8.973, 25.634], [0.265, 3.726, 25.638], [9.902, 4.894, 12.672], [7.265, 1.284, 25.584], [6.024, 0.005, 19.764], [3.764, 1.282, 25.579], [2.015, 4.051, 23.821], [9.014, 1.33, 23.628], [5.515, 7.827, 25.208], [9.014, 7.828, 25.208], [2.59, 7.063, 13.996], [-0.031, 3.048, 14.605], [2.535, 3.777, 16.458], [5.481, 1.113, 12.542], [7.299, 2.402, 21.344], [10.174, 10.43, 14.245], [2.375, 3.433, 21.008], [1.289, 5.106, 19.188], [1.798, 1.494, 15.5], [5.505, 6.284, 16.782], [10.018, -0.042, 17.306], [9.498, 3.73, 18.747], [9.443, 7.947, 20.476], [1.642, 5.502, 14.793], [8.162, 1.773, 14.904], [8.775, 3.438, 13.644], [7.803, 7.679, 15.867], [2.203, 2.039, 18.908], [6.111, 0.941, 14.502], [3.482, 8.278, 13.052], [-0.194, 2.336, 20.315], [0.507, 7.546, 18.15], [1.755, 6.271, 12.179], [2.366, 7.232, 20.03], [2.154, 3.426, 14.735], [5.954, 5.021, 14.757], [7.048, 3.984, 13.004], [4.197, 5.079, 19.534], [3.799, 8.0, 15.704], [6.563, 6.816, 13.836], [3.356, 3.521, 18.99], [3.534, 10.279, 16.525]]}, "run_times": ["melt and quench of 2 cells with the learned potential PET-MAD, 64 runs (176 atoms): 2,322 to 5,152 s each on 4 vCPUs (AMD EPYC, Intel Xeon).", "r²SCAN relaxation, 127 runs (176 atoms): 468 to 9,899 s each on 16 vCPUs (AMD EPYC, Intel Xeon).", "HSE06 single point, 4 runs (176 atoms): 691 to 1,403 s each on 16 vCPUs (AMD EPYC, Intel Xeon)."]}